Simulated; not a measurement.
{"material": "amorphous SiO₂/largely crystalline HfO₂ with an oxide layer of 50% Be and 50% Ra", "family": "dipole layers between amorphous silica and largely crystalline hafnia", "design": {"dopant": "Ra", "codopant": "Be", "share": 50}, "added_cations_1e14_per_cm2": {"Be": 3.63, "Ra": 3.63}, "method": "Learned potentials made this structure. NEP89 quenched the two films, and PET-MAD relaxed them, and then, with every mass set to 25 u, melted the middle of the stack at 5000 K, held it at 3200 K for 4.5 ps, cooled it to 1400 K in 9 ps and then to 100 K, and relaxed it. r²SCAN at 500 eV (PAW, Γ point, dipole correction) then relaxed it for up to 12 steps, towards 0.12 eV/Å. Atoms tagged 0 stayed where the potentials put them, and those tagged 2 moved as one body. The undoped stacks' and crystalline oxides' values were calculated beforehand in the DFT code, with the same PAW files. A threshold shift is the vacuum step of a blank, which is the same stack with a layer of HfO₂, less this stack's.", "check_against_measurements": "This method missed its check: for six elements, differences between mean shifts were 0.32 V off, where 0.25 was allowed and predicting no change gives 0.44. That supports a large change's direction, and not its size. The other quantities are unchecked. No measured shift was compared for Be. No measured shift was compared for Ra.", "limits": "There is no silicon channel, gate metal or fixed charge, and the layer was put at the interface by hand. The potentials have no explicit long-range electrostatics. PET-MAD's energies favour large dipoles more than r²SCAN's do, so it probably exaggerates differences between layers. The slab's free faces can set its gap. The melt's height is fixed by an assumed volume for each oxide, which the added thickness mostly repeats.", "note": "This is one small glass. Its step scatters from glass to glass by 0.6 to 1.2 V, depending on the layer, so only the mean of many is a prediction. A state's shares are as the DFT code divides it among the atoms, and another division would give other shares.", "zero_of_the_shifts": "The blank only adds HfO₂ to HfO₂, which should shift nothing, yet its vacuum step lies 0.26 ± 0.05 V from that of the stack with no layer, for an unknown cause. So the zero of these shifts is unsure by about that much, and those from the blank were mostly more negative than the measured ones.", "threshold_shift_of_all_cells_V": {"mean": -0.628, "standard_error": 0.077, "cells": 128, "mean_from_the_stack_with_no_layer": -0.363}, "r2SCAN": {"vacuum_step_hafnia_less_silica_eV": -1.459, "slab_gap_eV": 4.239, "highest_filled_state_shares": {"O": 0.95, "Si": 0.04, "Hf": 0.0, "Be": 0.0, "Ra": 0.01}, "lowest_empty_state_shares": {"O": 0.58, "Si": 0.02, "Hf": 0.23, "Be": 0.01, "Ra": 0.16}, "threshold_shift_V": -0.382, "largest_force_left_eV_per_angstrom": 0.113, "dopants": {"Be": {"effective_coordination_number": 3.3, "oxygen_bond_angstrom": 1.583, "share_of_its_oxygens_on_Si": 0.36, "share_of_its_oxygens_on_Hf": 0.64}, "Ra": {"effective_coordination_number": 5.64, "oxygen_bond_angstrom": 2.82, "share_of_its_oxygens_on_Si": 0.41, "share_of_its_oxygens_on_Hf": 0.73}}, "Si_O_Si_bridges": 43, "oxygens_on_one_Si": 10, "O_O_bonds": 0}, "structure_from_the_learned_potentials": {"cell_angstrom": [10.5, 10.5, 29.0], "elements": "O Si O Si O O Si Si O Si O Si O O O O Si O O O O Si Si O O O Si O O O O O Si O O O O Si O O O O Si O O Si Si Si O O O Si O O Si O O O O O O Si Si O O O O O Si Si Si Si O Hf O O Hf O O O Hf Hf O O O Hf O Hf O Hf O O Hf O O O O Hf O O O O O Hf Hf O O Hf Hf O O Hf Hf O Hf O O Hf O O O O O O O O Hf O Hf O Hf O O O O O O Hf O O O Hf Hf Hf O Be Be O O O Be O Ra Ra O Be Ra Ra O O", "tags": "0011100001111100010101111001100101010111011010111111001101100000000000111122222221121211112122221211111121212222222221211112222111221212111121111111111111111111", "positions_angstrom": [[10.264, 2.8, 5.565], [2.263, 7.018, 7.109], [2.917, 4.837, 13.308], [9.142, 6.903, 12.321], [3.996, 7.593, 11.079], [3.798, 2.827, 8.354], [10.419, 5.594, 7.605], [8.931, 3.667, 6.074], [3.517, 6.931, 6.106], [4.537, 8.909, 11.882], [5.531, 1.909, 9.902], [4.073, 2.589, 9.913], [8.479, 4.428, 11.198], [4.95, 10.037, 10.827], [2.628, 7.058, 8.69], [5.298, 7.05, 7.93], [6.586, 6.3, 8.522], [9.6, 8.274, 12.992], [7.691, 7.498, 8.587], [9.23, 6.867, 10.724], [1.378, 5.684, 6.926], [7.239, 2.947, 13.089], [3.039, 0.021, 13.911], [9.23, 2.152, 9.976], [0.857, 0.406, 11.061], [4.754, 1.205, 6.413], [3.985, 2.627, 6.75], [7.499, 6.537, 12.448], [9.098, 0.429, 12.235], [5.816, 10.239, 8.383], [1.142, 0.468, 6.195], [2.089, 5.44, 17.907], [9.658, 3.0, 8.635], [2.247, 1.218, 13.157], [2.437, 2.69, 6.201], [1.463, 3.176, 11.694], [10.167, 6.987, 8.381], [7.132, 5.227, 11.446], [3.874, 3.887, 10.861], [6.337, 4.292, 12.631], [7.506, 3.908, 5.287], [1.508, 8.359, 10.691], [5.938, 0.347, 9.844], [3.308, 9.922, 7.505], [3.252, 9.344, 12.807], [5.055, 7.336, 6.343], [0.647, 9.608, 10.095], [9.116, 7.688, 9.368], [6.403, 5.7, 10.067], [7.486, 0.141, 10.189], [9.594, 9.163, 9.856], [2.613, 4.446, 11.796], [1.452, 8.335, 6.601], [1.031, 9.946, 8.602], [2.573, 7.177, 10.313], [3.069, 1.476, 10.534], [5.306, 8.948, 6.119], [2.083, 5.774, 10.965], [5.811, 8.893, 12.921], [5.923, 6.235, 5.477], [10.247, 4.506, 8.787], [1.723, 9.815, 7.18], [6.281, 4.722, 6.048], [6.855, 5.044, 7.538], [4.933, 3.802, 6.12], [8.547, 2.899, 7.456], [9.44, 5.187, 6.383], [0.447, 2.175, 8.05], [0.943, 2.064, 6.48], [4.836, 10.209, 7.078], [1.854, 1.58, 11.581], [8.39, 1.203, 11.009], [3.935, 5.323, 20.082], [0.427, 9.352, 18.064], [0.469, 6.394, 23.649], [0.464, 8.835, 23.711], [9.218, 2.447, 23.288], [2.214, 6.443, 21.691], [3.964, 6.392, 23.648], [2.216, 1.195, 21.707], [2.215, 7.689, 23.28], [6.543, 10.404, 14.11], [6.695, 1.958, 14.263], [9.215, 9.168, 21.898], [5.024, 10.059, 18.037], [5.718, 2.447, 23.288], [8.518, 10.018, 14.55], [5.636, 0.948, 19.455], [8.972, 8.485, 18.144], [2.276, 6.507, 19.594], [5.712, 6.447, 21.69], [8.754, 3.393, 13.499], [0.468, 5.03, 22.172], [2.216, 3.913, 21.891], [7.466, 8.836, 23.713], [0.466, 3.592, 23.707], [9.66, 0.458, 17.682], [9.215, 7.691, 23.281], [7.492, 0.233, 20.002], [3.905, 7.791, 19.194], [7.15, 7.766, 19.697], [3.99, 7.638, 15.907], [6.548, 2.385, 18.426], [8.946, 6.973, 19.587], [3.966, 10.282, 22.189], [0.011, 4.578, 16.248], [9.218, 6.443, 21.694], [0.384, 4.322, 18.242], [7.467, 10.283, 22.191], [5.717, 3.918, 21.894], [7.467, 1.15, 23.666], [2.216, 2.445, 23.289], [0.466, 10.282, 22.189], [9.22, 3.913, 21.889], [7.469, 5.03, 22.17], [0.469, 1.148, 23.665], [3.964, 8.834, 23.709], [9.168, 1.182, 19.478], [3.967, 1.148, 23.664], [4.0, 2.207, 19.257], [5.835, 5.403, 17.927], [9.137, 5.64, 18.085], [1.434, 2.566, 18.388], [5.717, 9.172, 21.901], [7.469, 3.592, 23.703], [5.716, 1.199, 21.707], [5.715, 7.69, 23.28], [0.635, 7.799, 19.343], [8.641, 8.623, 16.178], [0.423, 0.179, 19.966], [3.966, 5.029, 22.172], [2.215, 9.168, 21.898], [7.45, 5.25, 20.05], [9.217, 1.194, 21.708], [7.862, 4.227, 16.327], [7.464, 6.395, 23.644], [3.912, 10.351, 20.171], [2.324, 1.171, 19.546], [9.235, 3.073, 18.868], [2.421, 10.012, 18.189], [3.965, 3.59, 23.705], [7.481, 4.152, 18.255], [4.239, 9.469, 16.247], [5.605, 6.559, 19.581], [0.127, 8.749, 16.184], [9.217, 9.729, 13.138], [9.36, 4.376, 12.456], [6.365, 9.278, 15.743], [10.011, 5.691, 12.954], [0.554, 5.24, 20.051], [9.019, 5.335, 16.344], [7.225, 2.032, 11.775], [6.031, 6.276, 14.752], [9.944, 2.069, 15.374], [4.545, 0.345, 14.557], [3.818, 9.346, 18.968], [3.939, 3.671, 17.201], [1.461, 6.684, 14.658], [8.524, 6.776, 15.677], [2.408, 10.029, 15.297]]}, "structure_after_r2SCAN": {"cell_angstrom": [10.5, 10.5, 29.0], "elements": "O Si O Si O O Si Si O Si O Si O O O O Si O O O O Si Si O O O Si O O O O O Si O O O O Si O O O O Si O O Si Si Si O O O Si O O Si O O O O O O Si Si O O O O O Si Si Si Si O Hf O O Hf O O O Hf Hf O O O Hf O Hf O Hf O O Hf O O O O Hf O O O O O Hf Hf O O Hf Hf O O Hf Hf O Hf O O Hf O O O O O O O O Hf O Hf O Hf O O O O O O Hf O O O Hf Hf Hf O Be Be O O O Be O Ra Ra O Be Ra Ra O O", "tags": "0011100001111100010101111001100101010111011010111111001101100000000000111122222221121211112122221211111121212222222221211112222111221212111121111111111111111111", "positions_angstrom": [[10.264, 2.8, 5.565], [2.263, 7.018, 7.109], [2.824, 4.873, 13.235], [8.911, 6.979, 12.35], [3.833, 7.634, 11.075], [3.798, 2.827, 8.354], [10.419, 5.594, 7.605], [8.931, 3.667, 6.074], [3.517, 6.931, 6.106], [4.275, 9.018, 11.799], [5.469, 1.937, 9.945], [4.008, 2.628, 9.932], [8.391, 4.48, 11.255], [4.841, 10.06, 10.739], [2.628, 7.058, 8.69], [5.298, 7.05, 7.93], [6.586, 6.3, 8.522], [9.304, 8.365, 13.051], [7.691, 7.498, 8.587], [9.188, 6.938, 10.763], [1.378, 5.684, 6.926], [7.032, 3.022, 13.069], [2.587, 0.085, 13.754], [9.16, 2.195, 9.976], [0.738, 0.503, 10.914], [4.754, 1.205, 6.413], [3.985, 2.627, 6.75], [7.281, 6.604, 12.366], [9.12, 0.498, 12.231], [5.816, 10.239, 8.383], [1.142, 0.468, 6.195], [0.692, 5.838, 17.797], [9.658, 3.0, 8.635], [1.825, 1.347, 13.111], [2.437, 2.69, 6.201], [1.312, 3.282, 11.54], [10.167, 6.987, 8.381], [7.018, 5.259, 11.416], [3.762, 3.966, 10.804], [6.148, 4.307, 12.496], [7.506, 3.908, 5.287], [1.363, 8.374, 10.649], [5.89, 0.379, 9.838], [3.308, 9.922, 7.505], [2.928, 9.557, 12.553], [5.055, 7.336, 6.343], [0.548, 9.647, 10.061], [9.106, 7.693, 9.367], [6.322, 5.687, 10.019], [7.424, 0.172, 10.241], [9.509, 9.208, 9.776], [2.476, 4.507, 11.729], [1.452, 8.335, 6.601], [1.031, 9.946, 8.602], [2.435, 7.201, 10.292], [3.001, 1.541, 10.604], [5.306, 8.948, 6.119], [1.924, 5.81, 10.905], [5.421, 8.995, 12.956], [5.923, 6.235, 5.477], [10.247, 4.506, 8.787], [1.723, 9.815, 7.18], [6.281, 4.722, 6.048], [6.855, 5.044, 7.538], [4.933, 3.802, 6.12], [8.547, 2.899, 7.456], [9.44, 5.187, 6.383], [0.447, 2.175, 8.05], [0.943, 2.064, 6.48], [4.836, 10.209, 7.078], [1.666, 1.688, 11.497], [8.344, 1.244, 11.039], [2.578, 5.636, 19.997], [-0.902, 9.637, 18.203], [-0.888, 6.705, 23.582], [-0.894, 9.147, 23.643], [7.861, 2.759, 23.221], [0.857, 6.754, 21.623], [2.607, 6.704, 23.58], [0.858, 1.507, 21.639], [0.857, 8.0, 23.212], [6.01, 10.613, 14.052], [6.318, 2.101, 14.199], [7.858, 9.479, 21.83], [3.72, 10.324, 17.931], [4.36, 2.759, 23.221], [7.928, 10.098, 14.378], [4.3, 1.249, 19.384], [7.765, 8.59, 17.972], [0.925, 6.809, 19.529], [4.355, 6.758, 21.622], [8.506, 3.466, 13.582], [-0.89, 5.341, 22.105], [0.858, 4.225, 21.824], [6.109, 9.147, 23.645], [-0.891, 3.903, 23.64], [8.32, 0.681, 17.685], [7.858, 8.003, 23.214], [6.127, 0.51, 19.967], [2.538, 8.098, 19.063], [5.85, 8.054, 19.584], [3.401, 7.69, 15.879], [5.267, 2.669, 18.373], [7.631, 7.185, 19.51], [2.608, 10.593, 22.121], [-1.267, 4.556, 16.231], [7.861, 6.755, 21.626], [-0.93, 4.546, 18.173], [6.11, 10.595, 22.124], [4.36, 4.229, 21.826], [6.11, 1.461, 23.598], [0.859, 2.756, 23.221], [-0.892, 10.593, 22.122], [7.862, 4.225, 21.822], [6.112, 5.341, 22.103], [-0.888, 1.46, 23.598], [2.607, 9.145, 23.642], [7.778, 1.487, 19.412], [2.61, 1.459, 23.597], [2.691, 2.496, 19.237], [4.561, 5.687, 17.932], [7.867, 5.857, 18.004], [0.162, 2.819, 18.25], [4.36, 9.483, 21.834], [6.112, 3.904, 23.636], [4.359, 1.511, 21.639], [4.358, 8.001, 23.212], [-0.733, 8.098, 19.487], [7.756, 8.67, 15.997], [-0.948, 0.524, 19.953], [2.608, 5.341, 22.104], [0.858, 9.48, 21.83], [6.147, 5.543, 19.985], [7.859, 1.506, 21.64], [6.513, 4.588, 16.195], [6.107, 6.706, 23.576], [2.598, 10.627, 20.089], [1.007, 1.484, 19.501], [7.921, 3.358, 18.856], [1.03, 10.365, 18.223], [2.608, 3.902, 23.637], [6.203, 4.459, 18.128], [3.719, 9.52, 16.104], [4.28, 6.88, 19.499], [-0.782, 9.06, 16.284], [8.848, 9.809, 13.111], [9.159, 4.473, 12.593], [5.782, 9.55, 15.749], [9.771, 5.805, 13.064], [-0.764, 5.507, 20.001], [7.876, 5.42, 16.138], [7.151, 2.011, 11.831], [5.113, 6.13, 14.372], [9.426, 1.916, 15.481], [4.014, 0.49, 14.476], [2.446, 9.671, 18.814], [2.662, 4.093, 17.262], [0.689, 7.115, 15.012], [7.746, 6.86, 15.436], [1.898, 9.903, 15.037]]}, "run_times": ["melt and quench of 2 cells with the learned potential PET-MAD, 64 runs (160 atoms): 2,158 to 6,108 s each on 4 vCPUs (AMD EPYC, Intel Xeon).", "r²SCAN relaxation, 128 runs (160 atoms): 242 to 1,417 s each on 16 vCPUs (AMD EPYC, Intel Xeon).", "HSE06 single point, 4 runs (160 atoms): 644 to 973 s each on 16 vCPUs (AMD EPYC, Intel Xeon)."]}